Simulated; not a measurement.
{"formula": "K3Au3Sb2", "space_group": "R-3m", "property": "point defect", "of": {"defect": "Sr on Au's site"}, "method": {"name": "HSE06 supercell at one k-point, with the atoms held where r²SCAN+rVV10 left them after a search in PBEsol, and corrected for its size", "program": "VASP 6.6.1, with our DFT code for the band gap and the permittivities, and pydefect 0.10.1 for the correction"}, "notes": ["Charges from +1 to −1 were calculated, in a supercell of 48 atoms whose images lie 11.8 Å apart. There, at one mean-value k-point, away from Γ, VASP relaxed eleven defect structures with PBEsol, and then, with r²SCAN+rVV10, the best at each charge that the defect held. A relaxation stops, often at its first step in the second functional, once it is predicted to gain under 4 meV more in the first or 8 meV in the second, and that gain is counted. One that runs out of steps may have up to 50 meV left. The size correction (after Kumagai and Oba) uses a static permittivity of 14.5 to 17.2 by axis.", "Only the nearest neighbours are listed, so longer bonds may be left out.", "A shallow level's depth isn't the hybrid's own, since the model takes its mass and permittivity from the study in r²SCAN.", "The remaining notes are on the crystal's structure and ground state.", "Without spin–orbit coupling, a narrow gap in r²SCAN+rVV10 of a compound of Sb, Te, Hg or Tl can be too wide as well as too narrow.", "With spin–orbit coupling a gap in r²SCAN+rVV10 is usually too narrow, so it needn't be nearer the real one than the gap without."], "caution": "Some of these results are doubtful; see the notes after them.", "structure": {"cell": {"a": 6.154, "c": 21.542}, "sites": [["K", "3a", 0, 0, 0], ["K", "6c", 0, 0, 0.4204], ["Au", "9d", 0.5, 0, 0.5], ["Sb", "6c", 0, 0, 0.2599]], "relaxed_in": "r²SCAN+rVV10", "starting_structure": "a measured one from the Crystallography Open Database"}, "values": {"host_band_gap_eV": 1.39, "stable_charges": [1, 0], "further_charges_may_be_stable": true, "transition_levels": [{"charges": "+1/0", "above_valence_band_eV": 1.38, "below_conduction_band_eV": 0.01, "kind": "shallow donor"}]}, "ground_state": {"method": "r²SCAN+rVV10", "program": "our DFT code", "energy_above_hull_meV_per_atom": 0, "magnetic_order": "none"}, "notes_on_the_results": {"notes": ["VASP then ran HSE06 on two of the defect's structures and on the perfect cell, with the atoms held. Those are the states that were stable in r²SCAN or might become so, and the hybrid hasn't tested any other charge. The valence-band top is the perfect cell's highest level, moved by r²SCAN's step from its k-point to the true top, and the gap of 1.4 eV is HSE06's by our DFT code. These values leave out spin–orbit coupling, which narrows the ground state's gap by 0.31 eV.", "As the Fermi level rises through the gap, the defect's charge goes from +1 to 0. (+1/0) is shallow: no deeper state of its electron was found, and a hydrogen-like model with a calculated band mass of 0.22 free-electron masses binds it by roughly 0.013 eV. No negative state was found to be stable in the gap.", "Counting from the valence-band top, the study from r²SCAN+rVV10's energies, in the same gap, has (+1/0) shallow, about 0.013 eV from the conduction-band bottom by a hydrogen-like model.", "At a charge of +1, it has 4 Au at 3.09 to 3.13 Å, 2 Sb at 3.13 Å and 4 K at 3.72 to 3.75 Å, where Au had 2 Sb at 2.68 Å, 4 Au at 3.08 Å and 4 K at 3.52 Å.", "At a charge of −1 the extra electrons spread widely from each of the search's usual starting structures that settled in PBEsol, whose conduction band lies too low. So four distorted starting structures were relaxed again at a k-point where that band lies 0.25 eV higher. None gave a settled structure with those electrons localised in the gap. A DX centre isn't ruled out."], "on_the_method": {"known_error": "Twenty donors' levels were 0.13 eV from measured ones on average, but the eight deeper than 0.1 eV were 0.3 off and the worst 1.2."}}, "run_times": {"this_property": ["Our DFT code, r²SCAN single point, 2 runs (8 atoms): 7 s (50 k-points) and 10 s (196 k-points) on 4 vCPUs (AMD EPYC).", "Our DFT code, r²SCAN single point with band energies, 2 runs (8 atoms, 50 k-points): 9 s (bands at 26 k-points) and 13 s (bands at 48 k-points) on 4 vCPUs (AMD EPYC).", "Our DFT code, HSE06 single point with band energies (8 atoms, 108 k-points, bands at 2 k-points): 86 s on 16 vCPUs (Intel Xeon).", "Our DFT code, r²SCAN single point with band energies (8 atoms, 108 k-points, bands at 4 k-points): 8 s on 4 vCPUs (Intel Xeon).", "Our DFT code, r²SCAN DFPT Γ-point phonons, permittivity and Born charges with their ground state (8 atoms, 108 k-points, 7×7×7 k-mesh for the density and further k-points of its own for the field's response): 2.6 min on 16 vCPUs (Intel Xeon).", "pydefect, finite-size charge corrections, 13 runs: 2 to 3 s each on 4 vCPUs, summing to 31 s.", "Its runs, timed or not, include those on the perfect crystal, and the semilocal search for the defect's structures."]}}